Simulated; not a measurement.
{"formula": "BaMg6Ge2", "space_group": "P4/mmm", "property": "optical response and colour of a metal", "method": {"name": "r²SCAN", "program": "dft", "known_error": "In our tests on 21 metals, its reflectance near 633 nm missed the measured one by 4 percentage points in the median, but by 19 to 28 in copper, TiN and AuAl₂, and in an earlier test by 38 in VN."}, "notes": ["The spectrum is that of independent particles, without local fields or spin–orbit coupling. The free electrons' damping isn't calculated, but taken as 0.1 eV. The transitions between bands are smeared by 0.1 eV, and their lifetimes, which would smooth peaks and dips, are left out.", "A reflectance is a flat surface's at normal incidence, and the colour is that of its mirror reflection in daylight. They and ε are means over polarisations. The film is free-standing and has that mean ε, and the sunlight is AM1.5G. The sphere is far smaller than the wavelength, and a value for a range is a mean over photon energy.", "The lowest plasmon is taken as the first energy at which ε₁ rises through zero with an ε₂ under 2, or under 5 if that zero is sharp. The strongest peak of energy loss can lie far higher. Over 8 eV ε₁ often grazes zero, so the plasmon can be many eV wide, and another zero could have counted. Its energy hasn't been tested against measurement."], "structure": {"cell": {"a": 4.578, "c": 10.285}, "sites": [["Ba", "1a", 0, 0, 0], ["Mg", "1b", 0, 0, 0.5], ["Mg", "1d", 0.5, 0.5, 0.5], ["Mg", "4i", 0, 0.5, 0.2851], ["Ge", "2h", 0.5, 0.5, 0.1335]], "relaxed_in": "r²SCAN", "starting_structure": "a calculated one from the Alexandria database"}, "values": {"unscreened_plasma_energy_of_free_electrons_eV": 4.52, "least_unscreened_plasma_energy_over_polarisations_eV": 4.24, "polarisation_of_plasmon_and_onset": "along c", "lowest_plasmon_eV": 11.77, "interband_onset_eV": null, "reflectance_percent": {"450 nm": 68, "550 nm": 64, "633 nm": 67, "650 nm": 66}, "permittivity_at_633_nm": {"ε1": -10, "ε2": 29}, "interband_ε2": {"0.5 eV": 33, "0.75 eV": 31, "1 eV": 36, "1.25 eV": 26, "1.5 eV": 28, "2 eV": 27, "3 eV": 10, "5 eV": 2.6}, "plasmonic_quality_−ε1/ε2_at_633_nm": 0.34, "colour_CIELAB": {"L*": 85, "a*": 1, "b*": -2, "C*": 2}, "sunlight_absorbed_by_an_opaque_piece_percent": 36, "daylight_through_a_10_nm_film_percent": 17, "width_of_hyperbolic_range_eV": 0.0, "absorption_of_a_small_sphere_in_water_um2_per_um3": {"400 to 700 nm": 13, "700 to 1350 nm": 4.2}, "mean_interband_ε2_from_800_to_2500_nm": 30}, "ground_state": {"method": "r²SCAN", "program": "dft", "energy_above_hull_meV_per_atom": 42, "magnetic_order": "none"}, "notes_on_the_results": {"notes": ["The free electrons' plasma energy is 4.52 eV (4.2 across c and 5.0 along c). The plasmon is given for light polarised along c, where the crystal conducts best. That polarisation's ε₁ first rises through zero at 0.75 eV, but with an ε₂ of 71 that is too damped to count as a plasmon. The lowest zero that is sharp, or has little loss, is the plasmon at 11.77 eV.", "Up to 8 eV, the mean ε₂ of the transitions between bands has local peaks of 36 at 0.9 eV and 34 at 1.8 eV. For light polarised along c, the ε₂ of the transitions between bands is already over 1 at 0.3 eV, the lowest energy that is looked at, so no onset is given. A clear window, in which it stays under 1 just above the plasmon, is looked for only where the plasmon lies under 5 eV.", "At 633 nm, depending on the polarisation, it reflects 65% across c and 72% along c, a contrast of 7 points.", "The absorption of a small sphere of it in water has no strong, clear peak between 0.5 and 5 eV, but rises to 214 μm² per μm³ by 5 eV. The sphere's plasmon needs ε₁ near −3.5 and a small ε₂.", "From 0.85 eV to 1.85 eV, ε₁ is negative for one polarisation and positive for another. But to count as hyperbolic it has to be larger in size than ε₂ in both, and no such range is 0.05 eV wide. Within that stretch it comes nearest at 1.33 eV, where ε is 11 + 23i across c and −20 + 33i along c."]}, "run_times": {"this_property": ["r²SCAN single point with independent-particle optics (9 atoms, 294 k-points, 147-point k-mesh for the optics, 117 bands, k·p interpolation between the k-points): 67 s on 4 vCPUs (AMD EPYC)."]}}